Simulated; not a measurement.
{"series": "Adatoms on one layer of pseudomorphic Pt on Ir(111)", "what_changes": "the adatom", "about": "These values are gathered from the members' own records, and the series may have further members that aren't given here. A pair of members is compared in the methods that have both. The methods disagree on it if two put it in opposite orders, each by more than any stated margin, and it's otherwise too close to tell if one is within that margin. Signs are counted likewise. A percentage is null where the mean size is within the margin. Agreement between methods doesn't show that they're right.", "quantities": [{"quantity": "barrier for hopping, in the easiest direction, in eV", "methods_and_checks": ["Plane-wave PAW in the DFT code. Sites and paths were searched on a learned potential that was corrected to each member's first method, and were converged in every semilocal one, while any hybrid's values are single points. A barrier for hopping is the highest saddle on the lowest route that was found from the adatom's lowest site to a copy of it, less that site's energy. On flat faces, mostly of metals, r²SCAN+rVV10's barriers have a median error of 26% against 87 measurements, which misses our mark of 20%. No strained, capped, alloyed or partly covered metal was among them."], "members": [{"member": "Co", "r²SCAN+rVV10": 0.127, "PBEsol": 0.141, "RPBE": 0.116}, {"member": "Cu", "r²SCAN+rVV10": 0.174, "PBEsol": 0.169, "RPBE": 0.14}, {"member": "Mo", "note": "Its own record lists a doubt.", "r²SCAN+rVV10": 0.157, "PBEsol": 0.219, "RPBE": 0.147}, {"member": "Ru", "r²SCAN+rVV10": 0.15, "PBEsol": 0.169, "RPBE": 0.154}, {"member": "W", "r²SCAN+rVV10": 0.295, "PBEsol": 0.354, "RPBE": 0.286}, {"member": "Ir", "note": "Its own record lists a doubt.", "r²SCAN+rVV10": 0.187, "PBEsol": 0.276, "RPBE": 0.242}, {"member": "Pt", "r²SCAN+rVV10": 0.269, "PBEsol": 0.259, "RPBE": 0.232}], "agreement": {"margin": 0.02, "all methods": {"on_each_member's_sign": {"agree": 7, "disagree": 0}, "on_each_pair's_order": {"agree": 16, "disagree": 0, "too_close_to_tell": 5}}, "PBEsol against r²SCAN+rVV10": {"on_each_member's_sign": {"agree": 7, "disagree": 0}, "on_each_pair's_order": {"agree": 16, "disagree": 0, "too_close_to_tell": 5}, "mean_difference": 0.0326, "mean_absolute_difference_as_percent_of_the_mean_size": 19.0, "mean_absolute_difference_in_changes_between_members_as_percent_of_their_mean_size": 61.7}, "RPBE against r²SCAN+rVV10": {"on_each_member's_sign": {"agree": 7, "disagree": 0}, "on_each_pair's_order": {"agree": 16, "disagree": 0, "too_close_to_tell": 5}, "mean_difference": -0.006, "mean_absolute_difference_as_percent_of_the_mean_size": 11.8, "mean_absolute_difference_in_changes_between_members_as_percent_of_their_mean_size": 45.9}}}, {"quantity": "adsorption energy, in eV", "methods_and_checks": ["Plane-wave PAW in the DFT code. Sites and paths were searched on a learned potential that was corrected to each member's first method, and were converged in every semilocal one, while any hybrid's values are single points. An adsorption energy is from the clean slab and the free atom, and is negative where the atom binds. Against 26 measured adsorption energies of metal atoms, nearly all on metals, r²SCAN+rVV10's median error is 26% (0.53 eV; always guessing the measured median gives 15%), and it binds too strongly in 21. That misses our mark of 10%."], "members": [{"member": "Co", "r²SCAN+rVV10": -3.687, "PBEsol": -3.978, "RPBE": -2.896}, {"member": "Cu", "r²SCAN+rVV10": -3.448, "PBEsol": -3.37, "RPBE": -2.516}, {"member": "Mo", "note": "Its own record lists a doubt.", "r²SCAN+rVV10": -3.496, "PBEsol": -4.144, "RPBE": -2.965}, {"member": "Ru", "r²SCAN+rVV10": -4.042, "PBEsol": -4.576, "RPBE": -3.293}, {"member": "W", "r²SCAN+rVV10": -4.702, "PBEsol": -5.642, "RPBE": -4.279}, {"member": "Ir", "note": "Its own record lists a doubt.", "r²SCAN+rVV10": -4.318, "PBEsol": -5.069, "RPBE": -3.642}, {"member": "Pt", "r²SCAN+rVV10": -4.501, "PBEsol": -4.744, "RPBE": -3.556}], "agreement": {"margin": 0.02, "all methods": {"on_each_member's_sign": {"agree": 7, "disagree": 0}, "on_each_pair's_order": {"agree": 19, "disagree": 2}}, "PBEsol against r²SCAN+rVV10": {"on_each_member's_sign": {"agree": 7, "disagree": 0}, "on_each_pair's_order": {"agree": 19, "disagree": 2}, "mean_difference": -0.476, "mean_absolute_difference_as_percent_of_the_mean_size": 12.4, "mean_absolute_difference_in_changes_between_members_as_percent_of_their_mean_size": 69.1}, "RPBE against r²SCAN+rVV10": {"on_each_member's_sign": {"agree": 7, "disagree": 0}, "on_each_pair's_order": {"agree": 19, "disagree": 2}, "mean_difference": 0.721, "mean_absolute_difference_as_percent_of_the_mean_size": 17.9, "mean_absolute_difference_in_changes_between_members_as_percent_of_their_mean_size": 38.8}}}]}